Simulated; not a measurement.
{"material": "amorphous As₂₆Ge₂₁Te₄₈S₅", "family": "selector and phase-change alloys", "design": {"base": "Te", "second": "As", "second_percent": 26, "third": "Ge", "third_percent": 21, "fourth": "S", "fourth_percent": 5}, "nominal_atomic_percent": {"As": 26.0, "Ge": 21.0, "S": 5.0, "Te": 48.0}, "method": "One cell of this glass, which learned potentials quenched from the melt and DFT then relaxed. One cell's values scatter about the glass's. The melts were cooled under a load, which was chosen to bring six trial glasses near their measured densities. So fast a quench leaves more disorder than a real glass has, and the composition may really crystallise or unmix. VASP then calculated the cells in r²SCAN+rVV10 at one k-point, without spin. A cell counts as relaxed if no force is over 0.15 eV/Å. A learned potential proposes how the ions follow a strain or a field, and directions in which it slides are pinned. That can leave one cell's modulus a fifth too high. The moduli are Voigt's averages, an upper bound. Neighbours are counted within 0.4 Å of the sum of their covalent radii but not across four-membered rings, and their means are over the atoms. The mean bond length averages each kind of bond's median. The formation energy is from the elements' crystals and molecules, whose runs had their own cutoff and k-meshes, with no correction. The electrons' responses are plain r²SCAN's. The spectrum is of independent electrons on a finer mesh, with the empty bands raised by HSE06's shift. Tauc's line is fitted where α is 100,000 to 400,000 per cm. The index is at 1550 nm, from that spectrum alone. The index leaves out the defects' absorption, below the Tauc gap or under 0.25 eV in r²SCAN. A nearly gapless cell's index can be a fifth from the others'.", "check_against_measurements": {"summary": "Against measurements on chalcogenide films and glasses, this method's mean error, and its root-mean-square error in a change, were: density 3% low and 4% (32 cases, and 1 with no value); Young's modulus 14% low and 20% (32 cases); index 7% high and 11% (18 cases); dielectric constant κ 4% high and 24% (8 cases, and 2 with no value); Tauc gap 22% low and 29% (27 cases). Over amorphous materials of all sorts, they were 1% high and 2% for 50 bond lengths, and 1% high and 13% for 53 coordination numbers. Between like materials the Tauc gap did no better than predicting no change. There were too few cases to judge dielectric constant κ. No formation energy or thermal conductivity was compared.", "properties": {"density": {"bar": "met", "least_change_taken_as_resolved": "10%"}, "Young's modulus": {"bar": "missed, with an error in a change of 20%, against a bar of 13% and 44% for predicting no change", "least_change_taken_as_resolved": "22%"}, "refractive index": {"bar": "missed, with an error in a change of 11%, against a bar of 3.5% and 22% for predicting no change", "least_change_taken_as_resolved": "13%"}, "mean bond length": {"bar": "missed, with an error in a change of 2.7% among films, against a bar of 2% and 22% for predicting no change", "least_change_taken_as_resolved": "4%"}, "mean coordination number": {"bar": "missed, with an error in a change of 13% (15% among films), against a bar of 10% and 69% for predicting no change", "least_change_taken_as_resolved": "17%"}}, "failed": {"Tauc gap, between like materials": "an error in a change of 29%, against a bar of 9% and 24% for predicting no change"}}, "atoms_in_the_cell": {"As": 26, "Ge": 21, "S": 5, "Te": 48}, "density_g_per_cm3": 5.125, "youngs_modulus_gpa": 22.964, "mean_coordination": 2.72, "mean_bond_length_angstrom": 2.594, "formation_energy_ev_per_atom": 0.061, "bulk_modulus_gpa": 17.563, "shear_modulus_gpa": 8.956, "failures": [], "structure_from_the_learned_potential": {"cubic_cell_side_angstrom": 14.551, "positions_angstrom": {"As": [[4.351, 1.642, 11.709], [7.758, 3.13, 6.742], [6.038, 4.274, 2.984], [9.657, 0.783, 0.613], [11.594, 14.197, 11.677], [9.599, 4.183, 2.647], [9.92, 7.431, 1.676], [4.174, 4.059, 10.978], [1.424, 3.769, 6.95], [1.884, 3.483, 0.215], [7.891, 2.671, 3.496], [1.772, 4.549, 11.0], [7.442, 1.308, 1.528], [1.236, 3.811, 2.602], [2.287, 5.806, 5.773], [2.907, 5.485, 3.371], [8.159, 9.418, 4.428], [8.415, 1.547, 8.534], [2.153, 0.578, 11.972], [1.195, 5.537, 8.814], [10.888, 2.868, 0.997], [11.987, 7.337, 0.305], [10.034, 6.025, 9.7], [9.397, 6.389, 7.339], [5.316, 1.296, 9.416], [7.163, 5.341, 7.819]], "Ge": [[7.508, 10.069, 2.137], [2.385, 11.956, 14.026], [11.798, 9.57, 4.831], [13.872, 10.278, 3.691], [4.804, 7.89, 5.063], [2.165, 12.958, 1.724], [14.25, 13.245, 2.087], [14.434, 4.695, 14.097], [2.606, 1.912, 3.421], [4.89, 10.653, 12.066], [0.73, 2.358, 11.071], [1.725, 14.313, 9.678], [1.392, 9.111, 4.649], [3.596, 9.786, 8.524], [7.699, 13.824, 2.851], [3.584, 9.291, 1.748], [10.051, 8.476, 10.271], [6.616, 8.33, 9.707], [12.939, 11.904, 0.438], [12.995, 6.8, 11.447], [13.631, 1.397, 4.8]], "S": [[3.946, 12.743, 12.621], [0.173, 1.34, 9.111], [13.746, 9.965, 1.466], [13.781, 12.469, 4.147], [2.95, 9.771, 14.2]], "Te": [[10.496, 12.278, 13.083], [7.775, 5.147, 10.651], [6.514, 12.241, 1.202], [2.553, 9.387, 10.898], [4.52, 3.038, 4.788], [4.557, 7.456, 11.304], [6.891, 6.095, 5.063], [6.085, 10.173, 5.717], [5.48, 3.316, 0.31], [7.5, 0.406, 12.086], [0.027, 7.145, 5.884], [8.144, 13.792, 7.218], [12.407, 9.279, 11.077], [11.274, 0.45, 5.614], [9.686, 9.961, 8.145], [9.854, 11.338, 4.925], [13.237, 2.798, 12.686], [9.915, 1.732, 11.773], [10.949, 5.966, 12.887], [3.316, 11.329, 3.382], [8.879, 4.336, 0.115], [13.131, 5.426, 1.72], [5.786, 11.002, 9.367], [13.565, 1.223, 2.15], [1.863, 11.156, 7.092], [3.683, 0.476, 1.52], [11.157, 1.572, 8.282], [10.206, 4.068, 6.357], [10.322, 13.745, 2.637], [3.854, 14.083, 8.182], [8.163, 9.029, 11.93], [12.3, 9.285, 7.378], [6.357, 14.03, 5.1], [3.665, 5.318, 14.285], [0.056, 12.068, 12.905], [13.64, 3.871, 5.586], [0.533, 11.975, 9.402], [11.068, 7.21, 4.076], [0.45, 7.037, 13.048], [5.902, 8.101, 1.489], [8.025, 12.165, 11.649], [1.603, 7.594, 2.308], [1.502, 0.436, 5.273], [4.197, 7.428, 7.676], [13.19, 5.251, 9.33], [9.82, 9.925, 0.97], [4.399, 3.584, 8.362], [11.076, 13.429, 9.213]]}}, "structure_relaxed_by_dft": {"cubic_cell_side_angstrom": 14.677, "positions_angstrom": {"As": [[4.32, 1.645, 11.993], [7.81, 3.116, 6.93], [6.064, 4.309, 3.397], [9.114, 0.766, 0.362], [11.883, 14.485, 11.686], [9.361, 4.34, 2.159], [10.048, 7.386, 1.644], [4.127, 4.1, 11.45], [1.403, 3.792, 6.943], [1.969, 3.395, 0.257], [8.12, 2.851, 3.612], [1.755, 4.588, 11.096], [7.326, 1.176, 1.988], [1.311, 3.82, 2.63], [2.403, 5.79, 5.785], [2.973, 5.521, 3.357], [8.1, 9.386, 4.435], [8.706, 1.591, 8.668], [2.135, 0.583, 12.156], [1.187, 5.53, 8.858], [10.051, 3.076, 0.136], [12.168, 7.218, 0.33], [10.096, 6.189, 9.706], [9.291, 6.566, 7.394], [5.343, 1.249, 9.728], [7.116, 5.266, 8.059]], "Ge": [[7.624, 10.011, 2.066], [2.314, 12.049, 14.069], [11.912, 9.629, 4.642], [14.103, 10.336, 3.672], [4.693, 7.92, 5.094], [2.138, 13.022, 1.651], [14.367, 13.342, 2.09], [14.63, 4.651, 14.261], [2.642, 1.955, 3.59], [4.762, 10.607, 12.229], [0.752, 2.387, 11.24], [1.719, 14.449, 9.852], [1.483, 9.171, 4.701], [3.605, 9.883, 8.578], [8.549, 13.339, 3.446], [3.6, 9.344, 1.592], [10.199, 8.634, 10.226], [6.615, 8.546, 9.635], [13.033, 11.881, 0.508], [13.105, 6.801, 11.559], [13.71, 1.441, 4.779]], "S": [[3.918, 12.768, 12.715], [0.15, 1.353, 9.312], [14.171, 10.047, 1.458], [14.036, 12.54, 4.178], [2.781, 9.807, 14.23]], "Te": [[10.674, 12.603, 13.064], [7.799, 5.347, 10.685], [7.056, 12.482, 1.485], [2.571, 9.253, 10.929], [4.559, 2.916, 5.097], [4.703, 7.458, 11.351], [6.919, 6.237, 5.021], [5.991, 10.314, 5.578], [5.707, 2.615, 0.555], [7.863, 0.779, 12.492], [0.205, 7.205, 5.948], [8.063, 13.928, 7.608], [12.597, 9.296, 11.048], [11.271, 0.548, 5.407], [9.849, 10.215, 8.19], [9.738, 11.409, 4.898], [13.387, 2.805, 12.862], [10.224, 1.92, 11.754], [10.993, 6.058, 12.96], [3.557, 11.422, 3.152], [7.841, 4.537, 14.631], [13.187, 5.202, 1.71], [5.719, 11.157, 9.515], [13.797, 1.262, 2.125], [1.855, 11.26, 7.188], [3.842, 0.359, 1.883], [11.369, 1.662, 8.298], [10.103, 4.322, 6.347], [10.741, 14.535, 2.589], [3.827, 14.339, 8.333], [8.316, 9.361, 11.905], [12.399, 9.53, 7.236], [6.834, 14.393, 5.209], [3.69, 5.193, 14.204], [14.635, 12.141, 12.978], [13.698, 3.845, 5.797], [0.606, 12.053, 9.566], [11.051, 7.25, 4.12], [0.376, 7.044, 13.251], [5.905, 8.178, 1.227], [8.195, 12.254, 11.752], [1.684, 7.592, 2.324], [1.424, 0.485, 5.4], [4.337, 7.54, 7.756], [13.304, 5.235, 9.411], [9.962, 9.889, 0.937], [4.705, 3.576, 8.715], [11.362, 13.724, 9.235]]}}, "run_times": ["melt and quench on a learned NEP in LAMMPS, and an anneal on PET-MAD-S 1.6, 6 runs (100 atoms): 896 to 1,293 s each on 4 vCPUs (AMD EPYC).", "r²SCAN+rVV10 relaxation in VASP, 6 runs (100 atoms): 661 to 1,878 s each on 16 vCPUs (AMD EPYC, Intel Xeon).", "r²SCAN response to a field in VASP, 3 runs (100 atoms): 1,800 to 4,118 s each on 16 vCPUs (AMD EPYC, Intel Xeon).", "r²SCAN+rVV10 force constants in VASP, 3 runs (100 atoms): 749 to 836 s each on 16 vCPUs (AMD EPYC, Intel Xeon).", "r²SCAN+rVV10 elastic constants in VASP, 6 runs (100 atoms): 884 to 1,396 s each on 16 vCPUs (AMD EPYC).", "HSE06 levels in VASP, 4 runs (100 atoms): 147 to 192 s each on 16 vCPUs (AMD EPYC, Intel Xeon).", "r²SCAN optical spectrum in VASP, 4 runs (100 atoms): 523 to 1,053 s each on 16 vCPUs (AMD EPYC, Intel Xeon).", "r²SCAN response to a field in VASP, with no result: 7,635 s on 16 vCPUs (AMD EPYC)."]}